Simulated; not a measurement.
{"title": "Br• breaking the last Si–Si back bond of (*Si)SiCl₃, on Si(100)-(2×1), with one Cl on each dimer atom (after 2 Cl₂)", "sort": "a radical's attack on the last back bond", "process": "chemical etching, by neutral molecules or atoms in a vacuum, with no ions, light or solvent", "equation": "(*Si)SiCl₃ + Br(g) → *Si• + SiBrCl₃(g)", "notation": "A star marks an atom that is bound to the rest of the solid, a dot a dangling bond, and (g) one molecule or atom in the gas.", "surface": "Si(100)-(2×1), with one Cl on each dimer atom. The surface had already been through (*Si)₂(*SiCl)SiCl + Cl₂(g) → (*Si)₂SiCl₂ + *SiCl₂. Then came (*Si)₂SiCl₂ + Cl₂(g) → (*Si)SiCl₃ + *SiCl. Each earlier step gave the lowest such product that a search found, whatever its barrier.", "molecules": ["Br, bromine atom"], "series": [{"series": "A radical breaks one of a surface atom's bonds (the surface: Si(100)-(2×1), with one Cl on each dimer atom; the site: 1; the bond: to *Si (a back bond); the atom's end groups: Cl₃; the atom's bonds to the solid: 1; the atom that the radical attacks: the reacting one; the earlier steps: 2 × Cl₂)", "what_changes": "the etchant", "here": "Br"}, {"series": "A radical breaks one of a surface atom's bonds (the etchant: Br; the atom's end groups: Cl₃; the atom's bonds to the solid: 1; the atom that the radical attacks: the reacting one; the earlier steps: 2 × Cl₂; the kind of bond: one to the solid)", "what_changes": "the surface and its site", "here": "Si(100)-(2×1), with one Cl on each dimer atom; site 1; (*Si)SiCl₃; bond to *Si (a back bond)"}, {"series": "A radical breaks one of a surface atom's bonds (the etchant: Br; the surface: Si(100)-(2×1), with one Cl on each dimer atom; the site: 1; the atom's end groups at first: Cl; the atom that the radical attacks: the reacting one; the kind of bond: one to the solid; the earlier steps' gas: Cl₂)", "what_changes": "the number of earlier steps on that atom", "here": "2, (*Si)SiCl₃, bond to *Si (a back bond)"}], "method": {"slab": "The slab was cut from the bulk crystal, with 7 atomic layers and an H-capped back. The lowest 2 layers and their H are held. For this record DFT relaxed all but the 32 held atoms of the slab's 84 (Si₅₆H₁₆Cl₁₂), in a periodic cell of 10.87 by 10.87 Å at 90° (1.18 nm²) that is 27.5 Å high.", "dft": "Plane-wave PAW DFT, with a cutoff of 510 eV (around which the plane waves fade out), a 2×2 mesh of k-points shifted from Γ by 0.5 and 0.5 of a step, Gaussian smearing of 0.01 eV and a dipole correction. Each gas is one molecule in a box, at the same cutoff. Structures were converged on r²SCAN+rVV10's own forces, to 0.03 eV/Å unless a doubt says otherwise, by our optimiser, in which a learned potential only chooses the next point. Each energy is then a single point with a search for lower electronic states, magnetic ones included. The values in HSE06-D3(BJ), rev-vdW-DF2 and RPBE are such single points on r²SCAN+rVV10's structures, and not those methods' own minima or saddles. RPBE has no dispersion term, so can put a state that dispersion binds, as it does a large adsorbed molecule, far too high.", "search": "Paths were searched with the potential PET-MAD (PET-MAD-S 1.6, learned from r²SCAN without spin), with D3(BJ) added. From 1 choice of reacting atoms it relaxed 95 poses with the bonds half made, tried to climb from 1 of them to saddles, and drove the bonds from 10 other starts, and found 10 paths, repeats included. 3 of the lowest paths were then tried in DFT. The record gives one that runs downhill from the gas if there is one, and otherwise the lowest, preferring those without side reactions. Each saddle has a negative curvature in DFT, and was followed down on both sides. A lower path, or another reaction altogether, may exist. Any barrier between the gas and the path's start wasn't searched for in DFT. Beside those counts, a second search from 21 new starts, with another learned potential, offered DFT two further paths. Paths that begin after some other reaction were refused. The lowest product was also sought by a second search, from new starts. DFT also relaxed an adsorbed form that an earlier search had met on this surface, for this step or another. That gave the adsorbed complex. In a further try DFT led the etchant to the bond along 5 open lines, which PET-MAD had helped to choose. On a line, one of the etchant's atoms was held near points 0.2 Å apart while the rest relaxed roughly, and was then let go. Saddles were sought freely from the humps of any line that ended as asked. Of 5 starts, 5 gave the step's new bonds with no other change, and none took the etchant to another atom or bond. That gave no sound path that is over 0.1 eV lower.", "clusters": "A value “on a cluster” is the slab's in HSE06-D3(BJ), plus the named method's less HSE06-D3(BJ)'s on H9BrCl3Si5, which is cut from each structure around the reacting atoms, with H on its 9 cut bonds. A gas is its own cluster. Those runs are the DFT code's, all-electron and scalar-relativistic, with the functionals in x2c-TZVPPall with added diffuse functions, and with no counterpoise correction. CCSD(T) is on restricted Hartree–Fock orbitals, with a frozen core and frozen natural orbitals, in x2c-TZVPPall, and MP2 adds the step to x2c-QZVPPall with diffuse functions, without extrapolating. Whatever the cluster leaves out, such as most of a molecule's binding by dispersion, stays the hybrid's. As a test of the cut, the change from r²SCAN+rVV10 to HSE06-D3(BJ) in the barrier differs by 0.08 eV between cluster and slab, or 14% of that value.", "zero_point_terms": "They are harmonic, from the vibrations of 9 atoms at and around the reacting bonds, with all the others held.", "warnings": "The optimiser's points go through the program's interface for dynamics, which can warn of a trajectory's energy whenever the search jumps to an unrelated structure. A real change of electronic state at a given structure shows against its single point, and is then listed as a doubt."}, "known_errors": ["For five abstractions of H from silanes and germane by H or Br atoms in the gas, whose measured activation energies are 0.03 to 0.22 eV, r²SCAN+rVV10 and HSE06-D3(BJ) gave no barrier, and CCSD(T) on r²SCAN+rVV10's paths was 67% too low, so all missed our mark. The highest step of one atom's removal didn't predict the measured activation energies of eight whole etches of Si and SiO₂, and missed our mark. Three of those, all by halogens or their atoms, had a stage for which no path to a stable product was found, and the other five were off by 0.8 eV on average (about 80%).", "In a random 44 steps with a whole barrier, a harder search from another seed moved that by a mean 0.04 eV (3%), and lowered no highest saddle by over 0.05 eV, but in two it found only a barrier 0.3 or 0.5 eV (5 or 48%) higher. Of eight with a partial or stray path, it lowered one by 1.05 eV (75% of those barriers' mean). Of 11 with no barrier, it gave a saddle in one. ", "Energies are electronic ones, extrapolated to no smearing, with no zero-point, thermal or entropy terms and no spin–orbit coupling. They hold for this slab and coverage, and the slab's size wasn't varied for this case.", "A surface that earlier steps prepared may not be in its lowest form. ", "The earlier steps leave the group in a pit, where its neighbours' new atoms can press on it, and its leaving relieves that strain. ", "A radical's barrier depends on the side from which it comes, and even a harder search can miss the best side. "], "doubts": ["Semilocal DFT spreads an unpaired electron too widely, which usually lowers a radical's barriers, and can remove them.", "Spin–orbit coupling is left out. It lowers a free halogen atom more than a bound one, so energies from the gas are too low, slightly for Cl and most for I.", "Some of these results are doubtful; see the notes after them."], "reacting_bonds": {"mechanism_searched": "The radical binds to the reacting Si atom, and the bond parts. An attack on the bond's other atom is another step.", "site_and_mechanism": "directly", "bonds_to_form": ["Si49–Br85"], "bonds_to_break": ["Si49–Si41"]}, "outcome": "One saddle was found on the path.", "values": [{"quantity": "barrier", "definition": "The energy of the saddle less that of the adsorbed complex. The path itself starts 0.03 eV above the latter, and no barrier between those two was calculated.", "eV": {"r²SCAN+rVV10": 0.59, "CCSD(T) on a cluster": 0.82, "HSE06-D3(BJ)": 0.78, "rev-vdW-DF2": 0.48, "RPBE": 0.62, "ωB97M-V on a cluster": 0.81}, "agreement": "The slab's 3 methods with dispersion span 0.30 eV, or 51% of r²SCAN+rVV10's value.", "zero_point_term_to_add_eV": {"r²SCAN+rVV10": -0.02}}, {"quantity": "saddle's energy from the gas", "definition": "The energy of the saddle less that of the reactants apart. It's negative where the saddle lies below the gas's level.", "eV": {"r²SCAN+rVV10": 0.27, "CCSD(T) on a cluster": 0.64, "HSE06-D3(BJ)": 0.49, "rev-vdW-DF2": 0.1, "RPBE": 0.59, "ωB97M-V on a cluster": 0.59}, "agreement": "The slab's 3 methods with dispersion agree on the sign, and span 0.39 eV, or 144% of r²SCAN+rVV10's value. RPBE, without dispersion, has the same sign as r²SCAN+rVV10.", "zero_point_term_to_add_eV": {"r²SCAN+rVV10": -0.01}}, {"quantity": "reverse barrier", "definition": "The energy of the saddle less that of the path's end.", "eV": {"r²SCAN+rVV10": 4.45, "CCSD(T) on a cluster": null, "HSE06-D3(BJ)": 4.47, "rev-vdW-DF2": 4.04, "RPBE": 5.7, "ωB97M-V on a cluster": null}, "agreement": "The slab's 3 methods with dispersion span 0.43 eV, or 10% of r²SCAN+rVV10's value.", "zero_point_term_to_add_eV": {"r²SCAN+rVV10": -0.03}}, {"quantity": "adsorption energy", "definition": "The energy of the adsorbed complex less that of the reactants apart. It's negative where the gas binds, before it reacts. Only places near the reacting sites were searched.", "eV": {"r²SCAN+rVV10": -0.33, "CCSD(T) on a cluster": -0.18, "HSE06-D3(BJ)": -0.29, "rev-vdW-DF2": -0.38, "RPBE": -0.03, "ωB97M-V on a cluster": -0.22}, "agreement": "The slab's 3 methods with dispersion agree on the sign, and span 0.09 eV, or 27% of r²SCAN+rVV10's value.", "zero_point_term_to_add_eV": {"r²SCAN+rVV10": 0.01}}, {"quantity": "reaction energy", "definition": "The energy of the products apart less that of the reactants apart. It's negative where the step releases energy. The surface after was relaxed from this path's end, and may not be in its lowest form.", "eV": {"r²SCAN+rVV10": -3.85, "CCSD(T) on a cluster": null, "HSE06-D3(BJ)": -3.57, "rev-vdW-DF2": -3.64, "RPBE": -5.3, "ωB97M-V on a cluster": null}, "agreement": "The slab's 3 methods with dispersion agree on the sign, and span 0.28 eV, or 7% of r²SCAN+rVV10's value. RPBE, without dispersion, has the same sign as r²SCAN+rVV10.", "zero_point_term_to_add_eV": {"r²SCAN+rVV10": 0.01}}, {"quantity": "reaction energy before anything leaves", "definition": "The energy of the path's end less that of the reactants apart.", "eV": {"r²SCAN+rVV10": -4.18, "CCSD(T) on a cluster": null, "HSE06-D3(BJ)": -3.99, "rev-vdW-DF2": -3.94, "RPBE": -5.11, "ωB97M-V on a cluster": null}, "agreement": "The slab's 3 methods with dispersion agree on the sign, and span 0.24 eV, or 6% of r²SCAN+rVV10's value. RPBE, without dispersion, has the same sign as r²SCAN+rVV10.", "zero_point_term_to_add_eV": {"r²SCAN+rVV10": 0.02}}, {"quantity": "desorption energy of what leaves", "definition": "The energy of the products apart less that of the path's end. It includes the surface's relaxation afterwards, and no barrier to it was searched for.", "eV": {"r²SCAN+rVV10": 0.32, "CCSD(T) on a cluster": null, "HSE06-D3(BJ)": 0.41, "rev-vdW-DF2": 0.31, "RPBE": -0.19, "ωB97M-V on a cluster": null}, "agreement": "The slab's 3 methods with dispersion agree on the sign, and span 0.10 eV, or 31% of r²SCAN+rVV10's value. RPBE, without dispersion, has the opposite sign to r²SCAN+rVV10.", "zero_point_term_to_add_eV": {"r²SCAN+rVV10": -0.01}}], "rate_constants": {"about": "log₁₀ of rates in s⁻¹ over one saddle at one site, by harmonic transition-state theory. Each takes its method's energies, and r²SCAN+rVV10's quantum vibrations of the atoms that the zero-point terms cover, with those under 50 cm⁻¹ raised to that. The spread is that of the methods with dispersion. It isn't the whole error, since tunnelling, other paths, anharmonic motion and the other atoms' entropy are left out. None is given where a barrier is too low for the theory, or from a molecule that the method binds by under 3kT. They haven't been checked against measurements, and aren't rates of growth or etching.", "tables": [{"of": "From the gas over the saddle. It's for a free site and an ideal gas at 1 Torr, and holds while adsorbed molecules mostly desorb again. None is given where they would mostly fill the site.", "rates": [{"celsius": 25, "log10_per_second": {"r²SCAN+rVV10": -0.4, "CCSD(T) on a cluster": -6.7, "HSE06-D3(BJ)": -4.1, "rev-vdW-DF2": 2.5, "RPBE": -5.9, "ωB97M-V on a cluster": -6.0}, "spread_in_decades": 9.2}, {"celsius": 250, "log10_per_second": {"r²SCAN+rVV10": 1.6, "CCSD(T) on a cluster": -2.0, "HSE06-D3(BJ)": -0.5, "rev-vdW-DF2": 3.2, "RPBE": -1.5, "ωB97M-V on a cluster": -1.6}, "spread_in_decades": 5.2}, {"celsius": 600, "log10_per_second": {"r²SCAN+rVV10": 2.7, "CCSD(T) on a cluster": 0.6, "HSE06-D3(BJ)": 1.5, "rev-vdW-DF2": 3.7, "RPBE": 0.9, "ωB97M-V on a cluster": 0.8}, "spread_in_decades": 3.1}]}, {"of": "From the adsorbed complex over the saddle. The molecule can desorb instead, so this doesn't rank gases by how readily they react.", "rates": [{"celsius": 25, "log10_per_second": {"r²SCAN+rVV10": 2.7, "CCSD(T) on a cluster": -1.2, "HSE06-D3(BJ)": -0.4, "rev-vdW-DF2": 4.6, "RPBE": null, "ωB97M-V on a cluster": -1.0}, "spread_in_decades": 5.8}, {"celsius": 250, "log10_per_second": {"r²SCAN+rVV10": 6.9, "CCSD(T) on a cluster": 4.8, "HSE06-D3(BJ)": 5.2, "rev-vdW-DF2": 8.1, "RPBE": null, "ωB97M-V on a cluster": 4.8}, "spread_in_decades": 3.3}, {"celsius": 600, "log10_per_second": {"r²SCAN+rVV10": 9.2, "CCSD(T) on a cluster": null, "HSE06-D3(BJ)": 8.2, "rev-vdW-DF2": 9.9, "RPBE": null, "ωB97M-V on a cluster": null}}]}, {"of": "Backwards from the path's end over the saddle. The molecule can desorb instead, so this doesn't rank gases by how readily they react.", "rates": [{"celsius": 25, "log10_per_second": {"r²SCAN+rVV10": -62.7, "HSE06-D3(BJ)": -63.2, "rev-vdW-DF2": -55.9, "RPBE": null}, "spread_in_decades": 7.3}, {"celsius": 250, "log10_per_second": {"r²SCAN+rVV10": -30.6, "HSE06-D3(BJ)": -30.8, "rev-vdW-DF2": -26.6, "RPBE": null}, "spread_in_decades": 4.2}, {"celsius": 600, "log10_per_second": {"r²SCAN+rVV10": -13.4, "HSE06-D3(BJ)": -13.6, "rev-vdW-DF2": -11.1, "RPBE": null}, "spread_in_decades": 2.5}]}]}, "notes": ["A separate search over sites and conformers found no product of this equation alone that lies more than 0.05 eV below this path's.", "CCSD(T) on a cluster gave no energy for the path's end and the surface after the step. A closed shell or a doublet on the cluster can't stand for the slab's spin.", "HSE06-D3(BJ)'s values, and those on a cluster that build on them, are less sure, since the program warned of the saddle (dispersion reference change).", "ωB97M-V on a cluster gave no energy for the path's end and the surface after the step. A closed shell or a doublet on the cluster can't stand for the slab's spin."], "states": {"about": "All of these are r²SCAN+rVV10's, unless a key names another method. An atom's number is its place in the cell, and a bonded neighbour is any atom within about 1.3 times the sum of the covalent radii, which at a saddle can be a mere contact. Energies count from the surface before the step, with any arriving gas far away. An imaginary wavenumber is from DFT's curvature along a direction that the optimiser's model gave, so its size is a lower limit. Bader's charges are left out where their basins were doubtful, and on a slab with covalent bonds between like atoms, where their signs can mislead. Löwdin's are on another scale, and are too positive by the electrons that their orbitals miss, as their mean shows. Atoms' moments are Hirshfeld's. A slab's gap and edges are those of the whole thin slab at its k-points, surface states and underside included, so they aren't the material's own. Those points omit Γ, so they can overstate even the slab's gap, and serve only to compare states. Where a molecule has no bound empty level, its LUMO is a state of its box. The dipole is the whole cell's, and is positive where its positive end is on top.", "in_order": [{"state": "the surface before the step", "is": "a minimum", "lengths_Å": {"Si49–Si41": 2.48}, "bonded_neighbours_Å": {"Si41": "Si50 2.38, Si37 2.43, Si34 2.46, Si49 2.48", "Si49": "Cl73 2.06, Cl81 2.07, Cl83 2.07, Si41 2.48"}, "loewdin_charges_e": {"Si41": 0.02, "Si49": 0.86, "mean of all atoms": 0.05}, "gap_eV": {"r²SCAN+rVV10": 1.65, "HSE06-D3(BJ)": 2.11}, "band_edges_from_the_vacuum_eV": {"r²SCAN+rVV10": {"highest_filled": -6.33, "lowest_empty": -4.67}, "HSE06-D3(BJ)": {"highest_filled": -6.66, "lowest_empty": -4.55}}, "dipole_e_Å": -0.72}, {"state": "the arriving gas", "is": "an atom of Br", "bonded_neighbours_Å": {"Br85": "none"}, "loewdin_charges_e": {"Br85": 0.01, "mean of all atoms": 0.01}, "moments_muB": {"molecule": 1.0, "Br85": 1.0}}, {"state": "the adsorbed complex", "is": "a minimum off the path, the lowest that was found with the gas whole, which may lie at another site", "energy_eV": -0.33, "lengths_Å": {"Br85–Cl83": 2.89, "Br85–Cl82": 3.68}, "bonded_neighbours_Å": {"Cl82": "Si52 2.08", "Cl83": "Si49 2.11", "Br85": "none"}, "loewdin_charges_e": {"Cl82": -0.15, "Cl83": -0.13, "Br85": -0.13, "mean of all atoms": 0.04}, "moments_muB": {"cell": 1.0, "Br85": 0.81, "Cl83": 0.15}, "gap_eV": {"r²SCAN+rVV10": 0.63, "HSE06-D3(BJ)": 1.33}, "dipole_e_Å": -0.94}, {"state": "the path's start", "is": "a minimum", "energy_eV": -0.29, "lengths_Å": {"Si49–Br85": 4.45, "Si49–Si41": 2.48}}, {"state": "the saddle", "is": "a saddle", "energy_eV": 0.27, "lengths_Å": {"Si49–Br85": 2.98, "Si49–Si41": 2.66}, "angles_deg": {"Si41–Si49–Br85": 139}, "imaginary_wavenumber_per_cm": 271, "bonded_neighbours_Å": {"Si41": "Si50 2.38, Si37 2.43, Si34 2.47, Si49 2.66", "Si49": "Cl83 2.04, Cl73 2.06, Cl81 2.06, Si41 2.66", "Br85": "none"}, "loewdin_charges_e": {"Si41": 0.01, "Si49": 0.92, "Br85": -0.27, "mean of all atoms": 0.05}, "moments_muB": {"cell": 1.0, "Br85": 0.5}, "gap_eV": {"r²SCAN+rVV10": 0.21, "HSE06-D3(BJ)": 0.38}, "dipole_e_Å": -1.04}, {"state": "the path's end", "is": "a minimum", "energy_eV": -4.18, "lengths_Å": {"Si49–Br85": 2.19, "Si49–Si41": 6.7}, "bonded_neighbours_Å": {"Si41": "Si37 2.31, Si50 2.32, Si34 2.34", "Si49": "Cl81 2.02, Cl83 2.02, Cl73 2.03, Br85 2.19", "Br85": "Si49 2.19"}, "loewdin_charges_e": {"Si41": 0.03, "Si49": 1.1, "Br85": -0.14, "mean of all atoms": 0.05}, "moments_muB": {"cell": 1.0, "Si41": 0.5}, "gap_eV": {"r²SCAN+rVV10": 0.9, "HSE06-D3(BJ)": 1.24}, "dipole_e_Å": -0.62}, {"state": "the surface after the step", "is": "a minimum", "bonded_neighbours_Å": {"Si41": "Si37 2.31, Si50 2.32, Si34 2.34"}, "loewdin_charges_e": {"Si41": 0.02, "mean of all atoms": 0.04}, "moments_muB": {"cell": 1.0, "Si41": 0.5}, "gap_eV": {"r²SCAN+rVV10": 0.9, "HSE06-D3(BJ)": 1.23}, "band_edges_from_the_vacuum_eV": {"r²SCAN+rVV10": {"highest_filled": -5.74, "lowest_empty": -4.84}, "HSE06-D3(BJ)": {"highest_filled": -5.97, "lowest_empty": -4.74}}, "dipole_e_Å": -0.64}, {"state": "the leaving gas", "is": "a molecule of SiBrCl₃", "lengths_Å": {"Si49–Br85": 2.19}, "bonded_neighbours_Å": {"Si49": "Cl73 2.02, Cl81 2.02, Cl83 2.02, Br85 2.19", "Br85": "Si49 2.19"}, "loewdin_charges_e": {"Si49": 1.12, "Br85": -0.15, "mean of all atoms": 0.07}, "homo_lumo_gap_eV": {"r²SCAN+rVV10": 6.36, "HSE06-D3(BJ)": 7.11}}]}, "structures": {"about": "Positions in Å of the reacting groups and the atoms that hold them, with the vacuum along +z. The minima and saddles are r²SCAN+rVV10's. The slab is periodic in its plane, so two bonded atoms may be printed a cell apart.", "the path's start": "Si34 2.79 8.09 12.63; Si37 5.38 5.46 12.46; Si41 4.24 6.80 14.13; Si49 3.64 6.37 16.50; Si50 6.25 7.75 14.97; Cl73 3.21 8.37 16.70; Cl81 5.40 5.83 17.42; Cl83 2.29 5.59 17.85; Br85 5.37 9.15 19.50", "the saddle": "Si34 2.81 8.09 12.65; Si37 5.38 5.47 12.47; Si41 4.26 6.79 14.17; Si49 3.78 6.54 16.78; Si50 6.29 7.73 14.98; Cl73 3.09 8.46 16.44; Cl81 5.53 5.57 17.29; Cl83 2.33 5.64 17.87; Br85 4.48 7.93 19.32", "the path's end": "Si34 2.74 8.16 12.43; Si37 5.44 5.41 12.26; Si41 4.23 6.82 13.65; Si49 3.39 4.75 19.96; Si50 5.95 7.62 14.97; Cl73 2.38 5.93 18.66; Cl81 5.37 5.09 19.76; Cl83 2.99 2.81 19.56; Br85 2.77 5.22 22.01"}, "notes_on_the_results": {"doubts": ["The layer is crowded, with a Cl of the reacting atom 3.04 Å from another atom's, and the energies include that strain or its relief.", "Another proposed path, which might be lower, came to nothing in DFT. A fragment took another site first.", "The program warned of the electronic state or energy of the path's end (changed spin)."]}, "run_times": ["search for the lowest product with the learned potential PET-MAD and D3(BJ), 3 runs (82 to 85 atoms): 96 to 240 s each on 16 vCPUs (AMD EPYC, Intel Xeon).", "r²SCAN+rVV10 relaxation, with the learned potential PET-MAD choosing the steps, 12 runs (80 to 85 atoms): 18 to 2,684 s each on 16 vCPUs (AMD EPYC, AMD EPYC 9755, Intel Xeon).", "r²SCAN+rVV10 single point, with a search for lower electronic states, 15 runs (80 to 85 atoms): 49 to 327 s each on 16 vCPUs (AMD EPYC, AMD EPYC 9755, Intel Xeon, Intel Xeon 6975P-C).", "r²SCAN+rVV10 relaxation of a molecule in the DFT code, with the learned potential PET-MAD choosing the steps, 4 runs (1 to 5 atoms): 10 to 67 s each on 8 vCPUs (AMD EPYC).", "r²SCAN+rVV10 single point of a molecule in the DFT code, with a search for lower electronic states, 4 runs (1 to 5 atoms): 13 to 63 s each on 8 vCPUs (AMD EPYC).", "relaxations with the learned potential PET-MAD and D3(BJ) (84 atoms): 289 s on 8 vCPUs (AMD EPYC).", "search for the step's paths with the learned potential PET-MAD and D3(BJ) (85 atoms): 768 s on 16 vCPUs (AMD EPYC).", "starts for a second search with the learned potential PET-MAD and D3(BJ) (85 atoms): 223 s on 8 vCPUs (AMD EPYC).", "searches for saddles and their ends with a learned potential, and not DFT (85 atoms): 63 s on one shared H100.", "single points on a second search's paths with the learned potential PET-MAD and D3(BJ) (85 atoms): 91 s on 4 vCPUs (AMD EPYC).", "r²SCAN+rVV10 search for saddles and their ends in the DFT code, with the learned potential PET-MAD choosing the steps (85 atoms): 3,610 s on 16 vCPUs (AMD EPYC).", "first guesses at the step's saddles with the learned potential PET-MAD and D3(BJ) (85 atoms): 169 s on 16 vCPUs (AMD EPYC).", "relaxations with a learned potential, and not DFT (80 atoms): 11 s on one shared H100.", "checks of the proposed structures with the learned potential PET-MAD and D3(BJ) (85 atoms): 52 s on 8 vCPUs (AMD EPYC).", "rev-vdW-DF2 single point of a molecule in the DFT code, with a search for lower electronic states, 2 runs (1 to 5 atoms): 34 to 55 s each on 8 vCPUs (AMD EPYC, Intel Xeon).", "RPBE single point of a molecule in the DFT code, with a search for lower electronic states, 2 runs (1 to 5 atoms): 19 to 26 s each on 8 vCPUs (AMD EPYC, Intel Xeon).", "HSE06-D3(BJ) single point of a molecule in the DFT code, with a search for lower electronic states, 2 runs (1 to 5 atoms): 24 to 33 s each on 8 vCPUs (AMD EPYC, Intel Xeon).", "rev-vdW-DF2 single point, with a search for lower electronic states (84 atoms): 34 s on 16 vCPUs (AMD EPYC).", "RPBE single point, with a search for lower electronic states (84 atoms): 31 s on 16 vCPUs (AMD EPYC).", "HSE06-D3(BJ) single point, with a search for lower electronic states (84 atoms): 16 s on one H100.", "rev-vdW-DF2 single points on 4 structures in the DFT code, with a search for lower electronic states (85 atoms): 379 s on 16 vCPUs (Intel Xeon 6975P-C).", "RPBE single points on 4 structures in the DFT code, with a search for lower electronic states (85 atoms): 636 s on 16 vCPUs (AMD EPYC 9755).", "HSE06-D3(BJ) single points on 4 structures in the DFT code, with a search for lower electronic states (85 atoms): 69 s on one H100.", "r²SCAN+rVV10 force constants by finite differences in the DFT code, 5 runs (80 to 85 atoms): 345 to 1,674 s each on 16 vCPUs (AMD EPYC, AMD EPYC 9755, Intel Xeon 6975P-C, Intel Xeon Platinum 8488C).", "r²SCAN+rVV10 force constants by finite differences in the DFT code, 2 runs (1 to 5 atoms): 67 to 112 s each on 8 vCPUs (AMD EPYC, Intel Xeon).", "search for open lines to the bond with the learned potential PET-MAD and D3(BJ) (85 atoms): 496 s on 16 vCPUs (Intel Xeon).", "r²SCAN+rVV10 search for a direct attack in the DFT code, with the learned potential PET-MAD choosing the steps, 5 runs (85 atoms): 2,386 to 6,690 s each on 16 vCPUs (AMD EPYC, Intel Xeon).", "single points of a molecule or a capped cluster in HSE06-D3(BJ), ωB97M-V, r²SCAN+rVV10, in a triple-zeta basis, in the DFT code, 5 runs (1 to 18 atoms): 3 to 274 s each on 8 vCPUs (AMD EPYC, AMD EPYC 9755, Intel Xeon).", "CCSD(T) of a molecule or a capped cluster in a triple-zeta basis, with MP2 in a quadruple-zeta one, in the DFT code, 2 runs (5 to 17 atoms): 19 to 107 s each on 16 vCPUs (AMD EPYC, Intel Xeon).", "CCSD(T) of a molecule or a capped cluster in a triple-zeta basis, with MP2 in a quadruple-zeta one, in the DFT code (1 atoms): 4 s on 8 vCPUs (AMD EPYC).", "CCSD(T) of a molecule or a capped cluster in a triple-zeta basis, with MP2 in a quadruple-zeta one, in the DFT code, 2 runs (18 atoms): 1,169 to 1,637 s each on 32 vCPUs (AMD EPYC 9755, Intel Xeon)."]}